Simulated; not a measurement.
{"formula": "Rb2CoF6", "space_group": "Fm-3m", "property": "magnetic ground state among collinear orders", "method": {"name": "r²SCAN+U (U = 2.3 eV on Co)", "program": "dft", "known_error": "On oxides and halides with a U in our tests, it told rightly whether a magnet has a net moment or is an antiferromagnet in 158 of 184, missed measured ordered moments by 0.3 μB on average, and gave an order to 10 of 11 that really have none. Its competing phases and elements may have used one too. Put on one zero, their energies agreed within 0.13 meV per atom in nine of ten, but about one magnetic run in fifty ended in another state."}, "notes": ["The moments are spins alone, and a site's is that within a sphere whose radius is about 0.4 of its atom's shortest bond.", "In our tests on five chlorides and bromides, the gap in r²SCAN with a U was up to 1.5 eV too narrow. We have tested no fluoride, whose gap may be several eV too narrow.", "With a U, an order of the d orbitals can distort a crystal far more than it really does."], "caution": "Some of these results are doubtful; see the notes after them.", "structure": {"cell": {"a": 8.422}, "sites": [["Rb", "8c", 0.25, 0.25, 0.25], ["Co", "4a", 0, 0, 0], ["F", "24e", 0.2125, 0, 0]], "relaxed_in": "r²SCAN+U (U = 2.3 eV on Co)", "starting_structure": "a calculated one from the Materials Project"}, "values": {"magnetic_order": "ferromagnetic", "kind_of_order_is_decided_in_this_method": false, "net_moment_μB_per_formula_unit": 1.0, "magnetisation_T": 0.078, "site_moments_μB": {"Co": 0.91}, "list_of_orders": [{"order": "spins opposed in 2/3 of the Co–Co pairs at 5.96 Å", "energy_meV_per_magnetic_atom": -0.1}, {"order": "spins opposed in half of the Co–Co pairs at 5.96 Å", "energy_meV_per_magnetic_atom": 0.0}, {"order": "parallel spins", "energy_meV_per_magnetic_atom": 0}, {"order": "no moments", "energy_meV_per_magnetic_atom": 954}]}, "ground_state": {"method": "r²SCAN+U", "program": "dft", "energy_above_hull_meV_per_atom": 0}, "notes_on_the_results": {"notes": ["By their coarse meshes of k-points, the list's energies can be several meV off.", "The lowest orders that were compared lie within 1 meV per magnetic atom of each other, so in this method the crystal would order only below about 10 K, if at all, unless other pairs of spins couple more strongly.", "The crystal's relaxation began in space group I4/mmm with 9 atoms in the primitive cell, and ended within 0.03 Å of the higher symmetry of space group Fm-3m.", "The magnetic order is undecided, since the lowest states are too close to rank with confidence. One of them has opposed spins and no net moment, and the values are for another.", "No state is clearly lower than this one, of those found from seven collinear starts. The list's distances and energies, per Co, are from rougher runs with fewer k-points, on the structure relaxed from parallel spins. With the two compared states relaxed and with the full k-points, the best other state lies 0.1 meV per Co lower. That is so slight that parallel spins are shown by convention. In the list, the state at +954 is a metal.", "The electrons with a U may settle in several states, and this is the lowest that a search found in this cell. The orbitals with a U have less symmetry than the starting structure, and the atoms were free to follow. With parallel spins, the high-spin state, with moments of up to 3.4 μB, lies 68 meV per atom higher."]}}